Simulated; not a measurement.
{"material": "amorphous Y₀.₇P₀.₃O₁.₈ on SiGe", "family": "amorphous insulators on silicon, germanium and other cubic channels", "design": {"channel": "SiGe", "host": "Y", "guest": "P", "share": 0.3, "nitrogen": 0}, "what": "one periodic stack of amorphous Y₀.₇P₀.₃O₁.₈ and SiGe(001), with two interfaces", "formula": "Y28Ge44O88P12Si44", "method": "A stack is periodic, with two abrupt interfaces on SiGe(001), and has no native oxide, interlayer, hydrogen or fixed charge. The insulator has just enough extra anions to take the electrons of the faces' cut bonds. The channel is an unstrained, ordered cell of eight atoms, and not a random alloy. The insulator was melted and quenched between the faces by the learned potential PET-MAD, with every mass set to 25 u, under restraints that keep the channel whole, its back bonds free of anions, the anions apart and the film unpolarised. Then r²SCAN relaxed it for up to about eight steps at one k-point, with the channel's inner planes held, and lined up the two sides by the potentials at their atoms. The insulator's edges are medians over 6 cells of the glass alone, which PET-MAD quenched and r²SCAN relaxed. They are from PBE0 with 1/ε∞ of exact exchange, in one snapshot of PET-MAD's zero-point and 300 K vibrations. The channel's edges are HSE06's at r²SCAN's lattice, with the valence edge raised as spin–orbit coupling raises r²SCAN's. The code is our DFT code, but for the channel's lattice and spin–orbit shift and the glass's ε∞, which are VASP's.", "check_against_measurements": {"summary": "This method failed its check, against internal photoemission from one group on 12 channels and photoemission from seven groups on silicon. Between channels, a change in the insulator's conduction edge over the channel's valence edge was 0.68 eV off (root mean square), where 0.5 was allowed and predicting no change gives 0.70. A change of insulator was 0.69 eV off for electrons, against 0.64, and 0.87 for holes, against 0.92. Without silica, both were about twice as far off as predicting no change. Against internal photoemission, the conduction edges of insulators other than silica lay 0.5 eV too low on silicon, on average, and 0.5 eV too high on germanium. Barriers for holes were 0.7 eV too high on average, and Al₂O₃'s and HfO₂'s on silicon 0.9 to 2.3 eV too high. Nine of the alloy channels weren't compared, SiGe among them. The channel's gap, which the barrier for electrons subtracts, is unchecked, as are the density, the permittivity and the bonds.", "properties": {}}, "caveats": ["The potential feels no long-range field, and it sets where the ions near the interface end up, and so the interface's dipole. Melting eight pairs again in r²SCAN moved their mean barriers by up to 0.7 eV, and the standard errors leave that out.", "A stack has a gap if r²SCAN gives it over 0.3 eV at its one k-point. The others are averaged in, and the mean is unsound if they are the majority.", "By our own rule, a cell is partly crystallised if its cations' strongest Bragg peak is over half a perfect crystal's. Glassy ones have 0.15 to 0.4 of it, and some lie between.", "The hybrid's gaps of these glasses can miss those of real films by about 2 eV either way. Silica's is 9.9 eV against a measured 8.9 (Afanas'ev and Stesmans, 2000)."], "this_stack": {"electron_barrier_ev": 2.887, "hole_barrier_ev": 3.291, "r2scan_gap_at_one_k_point_ev": 1.122}, "mean_of_all_stacks": {"electron_barrier_ev": 2.742, "hole_barrier_ev": 3.435, "percent_with_a_gap": 100.0}, "partly_crystallised": false, "strongest_bragg_peak_of_the_cations": 0.251, "mean_atom_of_the_channel_faces": {"bonds_to_insulator_anions": 2.062, "bonds_to_insulator_cations": 0.0, "bonds_along_the_face": 0.0, "share_with_under_four_bonds": 0.0}, "largest_force_left_ev_angstrom": 0.042, "quench_ps": 13.8, "structure_from_learned_potential": {"lattice_angstrom": [[11.106, 0.0, 0.0], [0.0, 11.106, 0.0], [0.0, 0.0, 31.107]], "sites_fractional": [["Si", 0.0335, 0.9931, 0.4466], ["Ge", 0.2268, 0.2153, 0.4494], ["Si", 0.0159, 0.5113, 0.4468], ["Ge", 0.239, 0.7147, 0.45], ["Si", 0.5016, 0.0089, 0.4461], ["Ge", 0.7312, 0.2165, 0.4543], ["Si", 0.5302, 0.5254, 0.4503], ["Ge", 0.747, 0.7365, 0.4348], ["Si", 0.1161, 0.3643, 0.405], ["Ge", 0.3746, 0.1234, 0.4009], ["Si", 0.1355, 0.863, 0.4014], ["Ge", 0.3833, 0.6135, 0.403], ["Si", 0.6229, 0.3681, 0.4083], ["Ge", 0.8837, 0.1143, 0.4073], ["Si", 0.6089, 0.8733, 0.4], ["Ge", 0.8916, 0.6152, 0.3968], ["Si", 0.9983, 0.2436, 0.359], ["Ge", 0.2489, 0.9975, 0.3566], ["Si", 0.0069, 0.7515, 0.3557], ["Ge", 0.245, 0.4918, 0.3594], ["Si", 0.5026, 0.2517, 0.3589], ["Ge", 0.7466, 0.9992, 0.359], ["Si", 0.4969, 0.7434, 0.3564], ["Ge", 0.7437, 0.4933, 0.3586], ["Si", 0.1223, 0.125, 0.3124], ["Ge", 0.3778, 0.375, 0.3124], ["Si", 0.1223, 0.625, 0.3124], ["Ge", 0.3778, 0.875, 0.3124], ["Si", 0.6223, 0.125, 0.3124], ["Ge", 0.8778, 0.375, 0.3124], ["Si", 0.6223, 0.625, 0.3124], ["Ge", 0.8778, 0.875, 0.3124], ["Si", 0.0027, 0.0, 0.2678], ["Ge", 0.2472, 0.25, 0.2678], ["Si", 0.0027, 0.5, 0.2678], ["Ge", 0.2472, 0.75, 0.2678], ["Si", 0.5027, 0.0, 0.2678], ["Ge", 0.7472, 0.25, 0.2678], ["Si", 0.5027, 0.5, 0.2678], ["Ge", 0.7472, 0.75, 0.2678], ["Si", 0.1223, 0.375, 0.2231], ["Ge", 0.3778, 0.125, 0.2231], ["Si", 0.1223, 0.875, 0.2231], ["Ge", 0.3778, 0.625, 0.2231], ["Si", 0.6223, 0.375, 0.2231], ["Ge", 0.8778, 0.125, 0.2231], ["Si", 0.6223, 0.875, 0.2231], ["Ge", 0.8778, 0.625, 0.2231], ["Si", 0.0027, 0.25, 0.1785], ["Ge", 0.2472, 0.0, 0.1785], ["Si", 0.0027, 0.75, 0.1785], ["Ge", 0.2472, 0.5, 0.1785], ["Si", 0.5027, 0.25, 0.1785], ["Ge", 0.7472, 0.0, 0.1785], ["Si", 0.5027, 0.75, 0.1785], ["Ge", 0.7472, 0.5, 0.1785], ["Si", 0.1223, 0.125, 0.1339], ["Ge", 0.3778, 0.375, 0.1339], ["Si", 0.1223, 0.625, 0.1339], ["Ge", 0.3778, 0.875, 0.1339], ["Si", 0.6223, 0.125, 0.1339], ["Ge", 0.8778, 0.375, 0.1339], ["Si", 0.6223, 0.625, 0.1339], ["Ge", 0.8778, 0.875, 0.1339], ["Si", 0.9983, 0.0097, 0.089], ["Ge", 0.2429, 0.2499, 0.0875], ["Si", 0.0049, 0.5006, 0.0894], ["Ge", 0.2491, 0.7491, 0.0893], ["Si", 0.4976, 0.0061, 0.0892], ["Ge", 0.7363, 0.2618, 0.0882], ["Si", 0.5068, 0.5038, 0.086], ["Ge", 0.7444, 0.7528, 0.0881], ["Si", 0.1193, 0.378, 0.042], ["Ge", 0.3776, 0.1322, 0.0426], ["Si", 0.1263, 0.884, 0.0487], ["Ge", 0.388, 0.638, 0.0424], ["Si", 0.6163, 0.3805, 0.0356], ["Ge", 0.8766, 0.1484, 0.0458], ["Si", 0.6189, 0.8865, 0.0446], ["Ge", 0.885, 0.6302, 0.0467], ["Si", 0.9727, 0.2846, 0.9959], ["Ge", 0.2597, 0.9876, 0.999], ["Si", 0.0038, 0.7666, 0.0063], ["Ge", 0.2791, 0.4824, 0.0027], ["Si", 0.4808, 0.252, 0.9906], ["Ge", 0.7243, 0.0431, 0.0036], ["Si", 0.4828, 0.7905, 0.9966], ["Ge", 0.7762, 0.5073, 0.9953], ["O", 0.4218, 0.3927, 0.6811], ["O", 0.9585, 0.3354, 0.8581], ["O", 0.2416, 0.7406, 0.9121], ["Y", 0.469, 0.1501, 0.8071], ["O", 0.2006, 0.149, 0.5945], ["O", 0.0971, 0.1633, 0.6825], ["O", 0.151, 0.3391, 0.8049], ["O", 0.1314, 0.084, 0.4693], ["O", 0.4696, 0.7367, 0.7408], ["O", 0.7271, 0.394, 0.6868], ["O", 0.4403, 0.2025, 0.9416], ["O", 0.2397, 0.5385, 0.9492], ["P", 0.2401, 0.3713, 0.8409], ["O", 0.1218, 0.6044, 0.4608], ["O", 0.95, 0.1706, 0.8011], ["O", 0.8345, 0.9714, 0.5317], ["O", 0.2945, 0.7272, 0.5024], ["O", 0.8142, 0.8782, 0.8078], ["Y", 0.3768, 0.603, 0.6851], ["O", 0.6017, 0.2072, 0.8583], ["O", 0.6187, 0.8798, 0.8827], ["Y", 0.9356, 0.4777, 0.5549], ["O", 0.6564, 0.0901, 0.6055], ["O", 0.7561, 0.5528, 0.5748], ["O", 0.1188, 0.0421, 0.7611], ["O", 0.7742, 0.7921, 0.6472], ["O", 0.9157, 0.8554, 0.895], ["Y", 0.7912, 0.0492, 0.7755], ["Y", 0.5843, 0.078, 0.9134], ["Y", 0.276, 0.1694, 0.904], ["O", 0.5011, 0.6324, 0.5803], ["O", 0.1958, 0.6185, 0.7196], ["O", 0.2854, 0.4998, 0.8343], ["O", 0.3852, 0.4918, 0.7496], ["Y", 0.6434, 0.0379, 0.5313], ["Y", 0.4151, 0.8325, 0.8945], ["O", 0.8117, 0.1706, 0.8617], ["P", 0.5465, 0.1785, 0.6057], ["O", 0.6217, 0.8443, 0.5557], ["O", 0.1551, 0.3851, 0.6359], ["P", 0.7171, 0.2851, 0.8561], ["O", 0.0855, 0.7005, 0.7808], ["O", 0.6085, 0.1463, 0.9839], ["Y", 0.2761, 0.2212, 0.6546], ["O", 0.0214, 0.7587, 0.7024], ["P", 0.1539, 0.5035, 0.6111], ["O", 0.4836, 0.5181, 0.4994], ["O", 0.7586, 0.0033, 0.9479], ["Y", 0.5465, 0.8065, 0.6172], ["O", 0.4845, 0.1446, 0.5622], ["P", 0.288, 0.896, 0.6385], ["O", 0.4761, 0.2807, 0.7534], ["O", 0.732, 0.3406, 0.8122], ["Y", 0.7537, 0.8009, 0.9306], ["Y", 0.3391, 0.5825, 0.5449], ["O", 0.2699, 0.5776, 0.6206], ["Y", 0.6423, 0.6591, 0.5327], ["O", 0.8763, 0.5978, 0.8409], ["Y", 0.7662, 0.0115, 0.6638], ["O", 0.2923, 0.24, 0.4988], ["O", 0.3296, 0.0304, 0.7857], ["Y", 0.3147, 0.6561, 0.7892], ["O", 0.4353, 0.7508, 0.8332], ["O", 0.8461, 0.2124, 0.6609], ["O", 0.4638, 0.1539, 0.6432], ["P", 0.0676, 0.6587, 0.7334], ["O", 0.7153, 0.1804, 0.7223], ["O", 0.7986, 0.7725, 0.4919], ["Y", 0.6478, 0.477, 0.6269], ["Y", 0.0069, 0.1788, 0.6159], ["O", 0.9739, 0.5576, 0.7345], ["P", 0.8914, 0.856, 0.5173], ["O", 0.73, 0.3675, 0.8939], ["O", 0.0072, 0.1932, 0.9589], ["O", 0.1054, 0.6973, 0.9758], ["O", 0.7114, 0.6547, 0.7696], ["O", 0.382, 0.3698, 0.9878], ["Y", 0.0812, 0.2468, 0.7483], ["O", 0.5683, 0.6279, 0.6634], ["O", 0.4124, 0.033, 0.8799], ["Y", 0.9578, 0.7762, 0.6255], ["O", 0.9903, 0.8901, 0.4831], ["Y", 0.9667, 0.7825, 0.834], ["O", 0.289, 0.9996, 0.6727], ["O", 0.5837, 0.3099, 0.6028], ["O", 0.3676, 0.797, 0.6605], ["O", 0.1914, 0.3464, 0.8863], ["O", 0.6295, 0.0802, 0.4549], ["Y", 0.4357, 0.922, 0.7258], ["P", 0.7942, 0.2785, 0.7006], ["Y", 0.624, 0.8085, 0.813], ["O", 0.5848, 0.9868, 0.78], ["O", 0.0355, 0.5768, 0.6175], ["O", 0.3424, 0.2705, 0.8394], ["O", 0.0622, 0.6062, 0.9039], ["P", 0.2101, 0.9572, 0.7838], ["O", 0.4501, 0.9863, 0.4937], ["P", 0.3917, 0.3649, 0.7293], ["O", 0.3789, 0.8862, 0.9785], ["Y", 0.0655, 0.9661, 0.6958], ["O", 0.5925, 0.9064, 0.683], ["O", 0.8767, 0.9822, 0.7209], ["Y", 0.6735, 0.7323, 0.7072], ["Y", 0.3057, 0.0845, 0.5412], ["O", 0.7358, 0.2148, 0.5092], ["O", 0.1622, 0.9073, 0.8256], ["O", 0.5489, 0.7555, 0.9523], ["Y", 0.8287, 0.5067, 0.7809], ["O", 0.9143, 0.854, 0.9805], ["O", 0.3557, 0.9228, 0.5965], ["Y", 0.9827, 0.0063, 0.934], ["O", 0.2679, 0.2991, 0.7255], ["O", 0.1906, 0.0234, 0.9484], ["P", 0.9528, 0.2026, 0.8489], ["O", 0.1577, 0.856, 0.6339], ["O", 0.1598, 0.4849, 0.5612], ["P", 0.1635, 0.6464, 0.933], ["O", 0.9443, 0.7772, 0.5522], ["O", 0.8942, 0.3192, 0.7325], ["O", 0.6426, 0.6254, 0.458], ["O", 0.245, 0.8572, 0.7511], ["O", 0.0338, 0.1194, 0.8744], ["O", 0.893, 0.398, 0.9754], ["O", 0.9333, 0.466, 0.4849], ["Y", 0.9004, 0.4895, 0.8987], ["O", 0.9314, 0.3121, 0.5788], ["O", 0.782, 0.5961, 0.9466], ["O", 0.9479, 0.9804, 0.6349]]}, "structure_after_r2scan": {"lattice_angstrom": [[11.106, 0.0, 0.0], [0.0, 11.106, 0.0], [0.0, 0.0, 31.107]], "sites_fractional": [["Si", 0.0317, 0.9964, 0.4459], ["Ge", 0.2266, 0.2189, 0.4494], ["Si", 0.0161, 0.5134, 0.4464], ["Ge", 0.2363, 0.7188, 0.4492], ["Si", 0.5024, 0.0103, 0.4449], ["Ge", 0.7254, 0.2188, 0.4544], ["Si", 0.5281, 0.5277, 0.4489], ["Ge", 0.7427, 0.7383, 0.434], ["Si", 0.1151, 0.3651, 0.4052], ["Ge", 0.3734, 0.1261, 0.401], ["Si", 0.1321, 0.8645, 0.4012], ["Ge", 0.3816, 0.618, 0.4025], ["Si", 0.6211, 0.3686, 0.4082], ["Ge", 0.881, 0.1185, 0.4084], ["Si", 0.6074, 0.8732, 0.3994], ["Ge", 0.89, 0.6193, 0.3975], ["Si", 0.9981, 0.244, 0.3588], ["Ge", 0.2487, 0.9974, 0.3565], ["Si", 0.0058, 0.7517, 0.3552], ["Ge", 0.2449, 0.4919, 0.3592], ["Si", 0.502, 0.2522, 0.3583], ["Ge", 0.7471, 0.9996, 0.3591], ["Si", 0.4966, 0.7438, 0.3555], ["Ge", 0.7437, 0.494, 0.3586], ["Si", 0.1223, 0.125, 0.3124], ["Ge", 0.3778, 0.375, 0.3124], ["Si", 0.1223, 0.625, 0.3124], ["Ge", 0.3778, 0.875, 0.3124], ["Si", 0.6223, 0.125, 0.3124], ["Ge", 0.8778, 0.375, 0.3124], ["Si", 0.6223, 0.625, 0.3124], ["Ge", 0.8778, 0.875, 0.3124], ["Si", 0.0027, 0.0, 0.2678], ["Ge", 0.2472, 0.25, 0.2678], ["Si", 0.0027, 0.5, 0.2678], ["Ge", 0.2472, 0.75, 0.2678], ["Si", 0.5027, 0.0, 0.2678], ["Ge", 0.7472, 0.25, 0.2678], ["Si", 0.5027, 0.5, 0.2678], ["Ge", 0.7472, 0.75, 0.2678], ["Si", 0.1223, 0.375, 0.2231], ["Ge", 0.3778, 0.125, 0.2231], ["Si", 0.1223, 0.875, 0.2231], ["Ge", 0.3778, 0.625, 0.2231], ["Si", 0.6223, 0.375, 0.2231], ["Ge", 0.8778, 0.125, 0.2231], ["Si", 0.6223, 0.875, 0.2231], ["Ge", 0.8778, 0.625, 0.2231], ["Si", 0.0027, 0.25, 0.1785], ["Ge", 0.2472, 0.0, 0.1785], ["Si", 0.0027, 0.75, 0.1785], ["Ge", 0.2472, 0.5, 0.1785], ["Si", 0.5027, 0.25, 0.1785], ["Ge", 0.7472, 0.0, 0.1785], ["Si", 0.5027, 0.75, 0.1785], ["Ge", 0.7472, 0.5, 0.1785], ["Si", 0.1223, 0.125, 0.1339], ["Ge", 0.3778, 0.375, 0.1339], ["Si", 0.1223, 0.625, 0.1339], ["Ge", 0.3778, 0.875, 0.1339], ["Si", 0.6223, 0.125, 0.1339], ["Ge", 0.8778, 0.375, 0.1339], ["Si", 0.6223, 0.625, 0.1339], ["Ge", 0.8778, 0.875, 0.1339], ["Si", 0.9982, 0.0086, 0.0892], ["Ge", 0.2432, 0.2489, 0.0882], ["Si", 0.0048, 0.4995, 0.0897], ["Ge", 0.2493, 0.7484, 0.0896], ["Si", 0.4971, 0.0051, 0.0895], ["Ge", 0.7372, 0.2604, 0.0882], ["Si", 0.5062, 0.5039, 0.086], ["Ge", 0.745, 0.7521, 0.0886], ["Si", 0.1183, 0.3745, 0.0425], ["Ge", 0.3749, 0.1285, 0.0428], ["Si", 0.1238, 0.8806, 0.0489], ["Ge", 0.3849, 0.6364, 0.0417], ["Si", 0.6156, 0.3773, 0.0359], ["Ge", 0.876, 0.1437, 0.0454], ["Si", 0.6183, 0.884, 0.0449], ["Ge", 0.8839, 0.6279, 0.047], ["Si", 0.9736, 0.2794, 0.9963], ["Ge", 0.2573, 0.9821, 0.9994], ["Si", 0.0028, 0.7624, 0.0067], ["Ge", 0.2776, 0.477, 0.0037], ["Si", 0.4798, 0.2485, 0.9917], ["Ge", 0.7218, 0.0401, 0.0038], ["Si", 0.4824, 0.7884, 0.9974], ["Ge", 0.7767, 0.5014, 0.9963], ["O", 0.412, 0.3871, 0.6815], ["O", 0.9467, 0.3321, 0.8564], ["O", 0.2431, 0.7289, 0.9141], ["Y", 0.4586, 0.14, 0.8078], ["O", 0.1908, 0.1406, 0.5933], ["O", 0.0861, 0.1586, 0.6808], ["O", 0.142, 0.3304, 0.8046], ["O", 0.1322, 0.0845, 0.4685], ["O", 0.4551, 0.728, 0.7404], ["O", 0.7165, 0.3857, 0.6832], ["O", 0.4373, 0.1968, 0.943], ["O", 0.2303, 0.5255, 0.9499], ["P", 0.2303, 0.3611, 0.8409], ["O", 0.1251, 0.6029, 0.4607], ["O", 0.9362, 0.1664, 0.8002], ["O", 0.8277, 0.9803, 0.5299], ["O", 0.2896, 0.7342, 0.5021], ["O", 0.8047, 0.8759, 0.8068], ["Y", 0.3685, 0.5969, 0.6857], ["O", 0.5882, 0.2077, 0.8592], ["O", 0.6139, 0.8734, 0.8828], ["Y", 0.932, 0.4703, 0.5545], ["O", 0.6453, 0.0866, 0.6065], ["O", 0.7529, 0.5507, 0.5745], ["O", 0.1112, 0.0456, 0.7602], ["O", 0.7671, 0.7843, 0.6482], ["O", 0.91, 0.8532, 0.8942], ["Y", 0.7789, 0.0461, 0.7742], ["Y", 0.5808, 0.0741, 0.9139], ["Y", 0.2728, 0.1656, 0.9061], ["O", 0.4983, 0.6309, 0.5786], ["O", 0.1876, 0.6095, 0.7201], ["O", 0.277, 0.4894, 0.8349], ["O", 0.3772, 0.4826, 0.7504], ["Y", 0.6349, 0.0414, 0.5311], ["Y", 0.4126, 0.8269, 0.8953], ["O", 0.7973, 0.1696, 0.8608], ["P", 0.5349, 0.1738, 0.6067], ["O", 0.6177, 0.8449, 0.5563], ["O", 0.1554, 0.3853, 0.6344], ["P", 0.7036, 0.285, 0.8558], ["O", 0.0816, 0.6901, 0.7822], ["O", 0.6087, 0.145, 0.9836], ["Y", 0.264, 0.2169, 0.6535], ["O", 0.0123, 0.7505, 0.7042], ["P", 0.152, 0.5036, 0.6097], ["O", 0.4779, 0.5208, 0.4977], ["O", 0.7558, 0.9986, 0.9481], ["Y", 0.5358, 0.8027, 0.6164], ["O", 0.4726, 0.1391, 0.5634], ["P", 0.2786, 0.8903, 0.6382], ["O", 0.4626, 0.2694, 0.7532], ["O", 0.7161, 0.3394, 0.8116], ["Y", 0.7512, 0.7958, 0.9308], ["Y", 0.3342, 0.5855, 0.5425], ["O", 0.2665, 0.579, 0.6197], ["Y", 0.6416, 0.6609, 0.5325], ["O", 0.8649, 0.5964, 0.8417], ["Y", 0.7574, 0.0039, 0.6636], ["O", 0.2877, 0.2415, 0.4998], ["O", 0.3209, 0.0179, 0.7862], ["Y", 0.3069, 0.6443, 0.7904], ["O", 0.4273, 0.7446, 0.8336], ["O", 0.8379, 0.204, 0.6593], ["O", 0.453, 0.1494, 0.6444], ["P", 0.0606, 0.6505, 0.7346], ["O", 0.7029, 0.1727, 0.7193], ["O", 0.7914, 0.7818, 0.4906], ["Y", 0.6375, 0.4743, 0.6246], ["Y", 0.9968, 0.1664, 0.6138], ["O", 0.9673, 0.5484, 0.7364], ["P", 0.8842, 0.864, 0.5162], ["O", 0.7209, 0.3676, 0.8933], ["O", 0.0121, 0.19, 0.959], ["O", 0.1045, 0.6909, 0.977], ["O", 0.702, 0.6509, 0.7694], ["O", 0.3832, 0.368, 0.9878], ["Y", 0.0685, 0.245, 0.7466], ["O", 0.5579, 0.6227, 0.6624], ["O", 0.4085, 0.028, 0.8806], ["Y", 0.9483, 0.7701, 0.6245], ["O", 0.9867, 0.8961, 0.4833], ["Y", 0.9572, 0.7811, 0.8331], ["O", 0.2788, 0.9951, 0.6717], ["O", 0.5709, 0.3054, 0.603], ["O", 0.3589, 0.7932, 0.661], ["O", 0.1809, 0.3364, 0.8862], ["O", 0.6322, 0.0774, 0.4538], ["Y", 0.4235, 0.9137, 0.7252], ["P", 0.7827, 0.2712, 0.6981], ["Y", 0.6163, 0.8036, 0.8133], ["O", 0.5751, 0.9802, 0.78], ["O", 0.032, 0.5741, 0.6163], ["O", 0.3324, 0.2608, 0.8397], ["O", 0.057, 0.602, 0.905], ["P", 0.1967, 0.9542, 0.7821], ["O", 0.4498, 0.99, 0.4927], ["P", 0.381, 0.3568, 0.7292], ["O", 0.3792, 0.8842, 0.979], ["Y", 0.0579, 0.9598, 0.6957], ["O", 0.5835, 0.8991, 0.6835], ["O", 0.8697, 0.9789, 0.7206], ["Y", 0.6629, 0.7255, 0.7066], ["Y", 0.2963, 0.0812, 0.5393], ["O", 0.7193, 0.2216, 0.5094], ["O", 0.1447, 0.9036, 0.8232], ["O", 0.5476, 0.7509, 0.9531], ["Y", 0.8179, 0.5035, 0.782], ["O", 0.9138, 0.8473, 0.9794], ["O", 0.3465, 0.9154, 0.5962], ["Y", 0.9787, 0.0022, 0.9341], ["O", 0.2562, 0.2935, 0.7247], ["O", 0.1886, 0.0165, 0.9486], ["P", 0.9386, 0.199, 0.8479], ["O", 0.1488, 0.8487, 0.6337], ["O", 0.1574, 0.4858, 0.5599], ["P", 0.1601, 0.6375, 0.9342], ["O", 0.9337, 0.7856, 0.5518], ["O", 0.8799, 0.312, 0.7309], ["O", 0.6421, 0.6253, 0.4581], ["O", 0.2249, 0.8575, 0.7476], ["O", 0.0166, 0.1149, 0.874], ["O", 0.891, 0.3909, 0.9758], ["O", 0.9339, 0.4701, 0.4851], ["Y", 0.8948, 0.4861, 0.8987], ["O", 0.9292, 0.3037, 0.577], ["O", 0.7807, 0.5908, 0.9475], ["O", 0.9388, 0.9712, 0.6347]]}, "definitions": "The barrier for holes is the channel's valence edge less the insulator's, and that for electrons is the insulator's conduction edge less the channel's. By our own rule, the glass's valence edge passes over one filled level for every 20 anions, which in oxides usually puts it 0.2 to 0.7 eV under the highest, and with nitrogen can put it further. Its conduction edge passes over up to as many empty levels that are spread over fewer than ten atoms.", "run_times": ["r²SCAN and HSE06 on the channel's crystal in our DFT code (8 atoms): 40 s on 16 vCPUs (AMD EPYC).", "melt, quench and vibrations of the glass with PET-MAD, 6 runs (101 atoms): 1,452 to 2,289 s each on 4 vCPUs (AMD EPYC).", "r²SCAN relaxation of the glass in our DFT code, 6 runs (101 atoms): 129 to 437 s each on 16 vCPUs (AMD EPYC).", "levels of the glass in our DFT code, once with HSE06 and twice with dielectric-dependent PBE0, 6 runs (101 atoms): 184 to 382 s each on 16 vCPUs (AMD EPYC).", "melt and quench of the insulator on the channel with PET-MAD, 10 runs (216 atoms): 576 to 1,354 s each on 16 vCPUs (AMD EPYC, Intel Xeon).", "r²SCAN relaxation of the stack in our DFT code, 10 runs (216 atoms): 161 to 466 s each on 16 vCPUs (AMD EPYC, Intel Xeon)."]}